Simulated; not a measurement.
{"formula": "La2RuPt", "space_group": "P4/mmm", "property": "relaxed structure and formation energy", "method": {"name": "r²SCAN", "program": "our DFT code", "known_error": "On alloys and other crystals with few anions or none in our tests, it missed measured formation enthalpies by 0.05 eV per atom and volumes by 1.5% on average. Its competing phases and elements may have used any of our builds. Put on one zero, their energies agreed within 0.13 meV per atom in nine of ten, but about one magnetic run in fifty ended in another state."}, "notes": ["A learned potential took the relaxation's first steps, and DFT finished it. No distortion of lower symmetry was looked for, except any that an order of spins or orbitals brings, so the crystal may be unstable against one.", "The values with spin–orbit coupling rest on a further run, with no atom moved. All the others leave it out. In our tests on six compounds, our DFT code and VASP differed by 0.01 eV per atom on average in the coupling's effect on the formation energy.", "The hull is built from a list of measured and predicted phases of these elements, in the same method. Most of those were relaxed by a learned potential and then loosely by DFT, which in a few left the potential's cell as it was.", "In our tests the cohesive energies of 22 transition metals missed by 0.4 eV per atom on average, and a compound carries its elements' errors in proportion.", "The states at the Fermi level are averaged over about 0.1 eV.", "The formation energy is relative to double hcp La, hcp Ru and fcc Pt."], "values": {"formation_energy_eV_per_atom": -0.65, "energy_above_hull_meV_per_atom": 109, "cohesive_energy_eV_per_atom": 5.61, "band_gap_eV": 0.0, "states_at_fermi_level_per_eV_per_atom": 0.27, "unenhanced_sommerfeld_coefficient_mJ_per_K2_per_mol_of_atoms": 0.64, "density_g_per_cm3": 10.19, "volume_Å3_per_atom": 23.38, "magnetic_order": "none", "formation_energy_with_spin_orbit_eV_per_atom": -0.624, "band_gap_with_spin_orbit_eV": 0.0, "states_at_fermi_level_with_spin_orbit_per_eV_per_atom": 0.27, "dimensions_of_bonding": 3, "is_polar": false, "nearest_neighbours_Å": {"La–Ru": 3.09, "La–Pt": 3.15}, "neighbours": {"La": "4 Ru at 3.09 Å, 4 Pt at 3.15 Å and 6 La (1 at 3.56, 4 at 3.57 and 1 at 3.77 Å)", "Ru": "8 La at 3.09 Å, 4 Ru at 3.57 Å and 2 Pt at 3.67 Å", "Pt": "8 La at 3.15 Å, 4 Pt at 3.57 Å and 2 Ru at 3.67 Å"}, "lowest_mixture_of_other_formulas": [{"formula": "LaPt", "space_group": "Cmcm", "share_of_atoms": 0.5, "formation_energy_eV_per_atom": -1.273, "structure_is_from": "the Materials Project"}, {"formula": "LaRu", "space_group": "P6_3/mmc", "share_of_atoms": 0.5, "formation_energy_eV_per_atom": -0.244, "structure_is_from": "OQMD"}], "energy_above_that_mixture_meV_per_atom": 109}, "structure": {"cell": {"a": 3.571, "c": 7.333}, "sites": [["La", "2g", 0, 0, 0.2431], ["Ru", "1c", 0.5, 0.5, 0], ["Pt", "1d", 0.5, 0.5, 0.5]], "relaxed_in": "r²SCAN", "before_relaxation": {"source": "a guess, made by putting other elements into a known structure and scaling its cell", "space_group": "P4/mmm", "cell": {"a": 3.605, "c": 7.198}, "sites": [["La", "2g", 0, 0, 0.2441], ["Ru", "1c", 0.5, 0.5, 0], ["Pt", "1d", 0.5, 0.5, 0.5]]}}, "notes_on_the_results": {"notes": ["Another structure of this formula, one built by analogy with a form of Pm₂RuPt, in space group Fm-3m, lies 62 meV per atom above the crystal.", "No lower state came from starting with parallel or opposed spins.", "Its electrons could fill whole bands, but these overlap the next by at least 0.86 eV."]}, "run_times": {"relaxation_and_ground_state": ["The learned potential PET-MAD, first guess at the structure, which DFT may not use (4 atoms): 9 s on 4 vCPUs (AMD EPYC).", "Our DFT code, r²SCAN single point, 11 runs: from 7 s (4 atoms, 384 k-points, light settings) to 20 s (8 atoms, 192 k-points, spin-polarised, light settings) on 4 vCPUs (AMD EPYC), summing to 2.1 min.", "Our DFT code, r²SCAN relaxation (4 atoms, 432 k-points, 5 steps): 11 s on 4 vCPUs (AMD EPYC).", "Our DFT code, r²SCAN relaxation (4 atoms, 2,250 k-points, 4 steps): 15 s on 16 vCPUs (AMD EPYC).", "Our DFT code, r²SCAN single point with band energies (4 atoms, 486 k-points, bands at 234 k-points): 15 s on 4 vCPUs (AMD EPYC).", "Our DFT code, r²SCAN single point with density of states (4 atoms, 1,600 k-points): 18 s on 4 vCPUs (AMD EPYC).", "Our DFT code, r²SCAN+SOC single point with density of states (4 atoms, 1,600 k-points): 21 s on 16 vCPUs (AMD EPYC).", "Together these used 22 vCPU-minutes."]}}